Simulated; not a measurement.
{"formula": "Ti4V2O9", "space_group": "Cc", "property": "surface energy and band edges", "of": {"face": "(0 0 1)", "terminations": ["Ti, with 3 O at 0.98 Å beneath it as cut", "V, with 3 O at 1.04 Å beneath it as cut"]}, "method": {"name": "r²SCAN+U (U = 1.4 eV on Ti and 1 eV on V) on a slab", "program": "dft"}, "notes": ["The cut breaks 13.3 Ti–O (2.09 to 2.13 Å) and 13.3 V–O (2.11 to 2.15 Å) bonds per nm², for the two new faces together.", "The slab's two sides differ, so its energy and stress are their means, and any pair of numbers is in the order of the terminations.", "The slab is bare and stoichiometric. A learned potential (PET-OMat) chose its cut and starting positions, from which r²SCAN+U relaxed it, with its middle held.", "The remaining notes are on the crystal's structure and ground state.", "In our tests on oxides, the gap in r²SCAN with a U missed measured ones by 0.5 eV on average, and was about as often too wide as too narrow.", "r²SCAN+U can choose the wrong magnetic order, or give one to a crystal that really has none.", "With a U, an order of the d orbitals can distort a crystal far more than it really does."], "caution": "Some of these results are doubtful; see the notes after them.", "structure": {"cell": {"a": 8.812, "b": 5.121, "c": 14.045, "beta": 90.64}, "sites": [["Ti", "4a", 0, 0.0002, 0], ["Ti", "4a", 0.0005, 0.0136, 0.295], ["Ti", "4a", 0.3325, 0.0097, 0.134], ["Ti", "4a", 0.3393, 0.0008, 0.8361], ["V", "4a", 0.1687, 0.4951, 0.4676], ["V", "4a", 0.171, 0.4874, 0.661], ["O", "4a", 0.0123, 0.3241, 0.5641], ["O", "4a", 0.1495, 0.1365, 0.398], ["O", "4a", 0.1665, 0.1844, 0.0653], ["O", "4a", 0.1782, 0.1336, 0.737], ["O", "4a", 0.334, 0.3411, 0.5632], ["O", "4a", 0.3437, 0.3186, 0.2356], ["O", "4a", 0.3567, 0.3516, 0.8992], ["O", "4a", 0.4841, 0.1583, 0.7313], ["O", "4a", 0.4973, 0.1987, 0.3964]], "relaxed_in": "r²SCAN+U (U = 1.4 eV on Ti and 1 eV on V)", "starting_structure": "a calculated one from the Alexandria database", "slab": {"atoms": 120, "thickness_A": 28.1, "surface_cell": {"a": 5.12, "b": 8.81, "gamma": 90.0}}}, "values": {"mean_surface_energy_J_per_m2": null, "ionisation_energy_eV": null, "electron_affinity_eV": null}, "ground_state": {"method": "r²SCAN+U", "program": "dft", "energy_above_hull_meV_per_atom": 9, "magnetic_order": "antiferromagnetic"}, "notes_on_the_results": {"notes": ["Those differ slightly, which adds to the error of any difference between the runs, and can by itself fail a check.", "The slab, or the cell that it's set against, may not have kept the crystal's state of spins and orbitals, since the slab has under a quarter of that cell's gap. So its figures are unreliable, and none is given as a value.", "In the slab's middle, the orbitals that have a U started from the crystal's own filling. Near its faces they went on from a thinner slab's, which had started from that too. The free atoms were slightly shaken. Some or all of the outer Ti ions ended in another filling than the crystal's. The outer ions' other fillings weren't searched, and one may lie lower.", "The remaining notes are on the crystal's structure and ground state.", "The crystal's relaxation began in space group P-3c1 with 30 atoms in the primitive cell, and didn't keep that symmetry."], "on_the_method": {"known_error": "None applies, since it gives no value."}}, "run_times": {"this_property": ["The learned potential PET-OMat, first guess at the structure, which DFT may not use (60 atoms): 11 s on 4 vCPUs (Intel Xeon).", "The learned potential PET-OMat, screening and relaxations of candidate slabs, 7 runs: from 14 s (at most 96 atoms) to 20 min (at most 200 atoms, 12 faces) on 16 vCPUs (AMD EPYC), summing to 31 min.", "r²SCAN+U single point, 8 runs (spin-polarised): from 94 s (60 atoms, 48 k-points) to 26 min (120 atoms, 24 k-points, cell with vacuum) on 16 vCPUs, summing to 55 min.", "r²SCAN+U single point, 6 runs (spin-polarised): from 12 min (60 atoms, 360 k-points) to 5.9 h (300 atoms, 24 k-points, cell with vacuum) on 32 vCPUs, summing to 8.3 h.", "r²SCAN+U relaxation in a fixed cell, 4 runs (60 atoms, spin-polarised): from 6.7 min (48 k-points, 7 steps) to 17 min (72 k-points, 7 steps) on 16 vCPUs (AMD EPYC), summing to 45 min.", "r²SCAN+U relaxation in a fixed cell, 3 runs (spin-polarised): from 18 min (60 atoms, 385 k-points, 8 steps) to 44 min (120 atoms, 40 k-points, cell with vacuum, 8 steps) on 32 vCPUs, summing to 1.7 h.", "r²SCAN+U single point with band energies (120 atoms, 77 k-points, bands at 29 k-points, spin-polarised, cell with vacuum): 19 min on 32 vCPUs (AMD EPYC).", "r²SCAN+U single point with band energies, 2 runs (60 atoms, bands at 1 k-point, spin-polarised): 42 s (18 k-points) and 66 s (30 k-points) on 16 vCPUs (AMD EPYC).", "HSE06 single point with band energies (60 atoms, 12 k-points, bands at 6 k-points, spin-polarised): 4.1 min on 32 vCPUs (AMD EPYC).", "HSE06 single point, unfinished (60 atoms, 12 k-points, spin-polarised, cell with vacuum): 20 h on 16 vCPUs (AMD EPYC).", "r²SCAN+U single point, unfinished, 2 runs (spin-polarised, cell with vacuum): 65 min (300 atoms, 6 k-points) and 99 min (180 atoms, 44 k-points) on 32 vCPUs.", "r²SCAN+U single point, with its SCF unconverged (180 atoms, 12 k-points, spin-polarised, cell with vacuum): 77 min on 32 vCPUs (Intel Xeon).", "r²SCAN+U single point, out of memory, 2 runs (180 atoms, spin-polarised, cell with vacuum): 40 s (44 k-points) and 77 s (12 k-points) on 32 vCPUs (AMD EPYC).", "r²SCAN+U single point (180 atoms, 12 k-points, spin-polarised, cell with vacuum): 47 min on 32 vCPUs (AMD EPYC).", "Together these used 841 vCPU-hours.", "These runs were for 5 cuts of its faces together."]}}